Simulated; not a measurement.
{"formula": "Ba2MgAg3Zn4", "space_group": "P-4m2", "property": "orbital make-up of the electronic states", "method": {"name": "r²SCAN, with Löwdin's projections of the states", "program": "our DFT code", "known_error": "In our tests on 61 crystals, our DFT code and VASP agreed within 0.05 eV on a centre and 1 point on a share nine times in ten, but another choice of orbitals often changes a share by 10 to 60% of itself, and typically moves a centre by 0.1 eV, or by 0.3 for an early metal's d and 0.7 for a metal's p."}, "notes": ["Our DFT code projects the states on free atoms' orbitals, made orthogonal by Löwdin's method, and our own script averages over energy, so counts and shares are approximate.", "A shell's centre is the mean energy of the middle 80% of its filled states, over all its element's atoms, and its marks are the means around their 10% and 90% points. Its count includes its share of the bonds, so a formally empty shell has one too.", "In our tests against measurement (in arXiv:1505.05245 and arXiv:2007.11150), r²SCAN put the d states of Zn and Cd 1.6 to 3.2 eV too high.", "Energies are from the Fermi level, and states are counted down to −12 eV, or −17 for Ba 5p and Zn 3d. A shell may have gaps between its marks, so its centre is a mean and needn't be a level. Weight in a distant band can pull a mark far out, and the centre too.", "Densities of states are of both spins, and are converged to about 5%, except beside narrow peaks and in dips. Those at the Fermi level are averaged over about 0.1 eV, so beside a steep edge they take in its tail.", "The empty d shell of Ba is projected on for the shares, and not for the counts.", "The d shell of Ba is wide enough to take in part of the neighbours' states, so its weight at the Fermi level can be too high.", "These states are calculated without spin–orbit coupling, which would split Ba 5p."], "caution": "Some of these results are doubtful; see the notes after them.", "structure": {"cell": {"a": 4.51, "c": 11.689}, "sites": [["Ba", "2g", 0, 0.5, 0.26], ["Mg", "1a", 0, 0, 0], ["Ag", "1b", 0.5, 0.5, 0], ["Ag", "2g", 0, 0.5, 0.6225], ["Zn", "1c", 0.5, 0.5, 0.5], ["Zn", "1d", 0, 0, 0.5], ["Zn", "2g", 0, 0.5, 0.8612]], "relaxed_in": "r²SCAN", "starting_structure": "a calculated one from the Alexandria database"}, "values": {"filled_shells": {"Ba 5p": {"electrons_per_atom": 6.0, "centre_eV": -13.86, "lower_mark_eV": -14.0, "upper_mark_eV": -13.7}, "Ag 4d": {"electrons_per_atom": 9.9, "centre_eV": -5.1, "lower_mark_eV": -5.9, "upper_mark_eV": -4.5}, "Zn 3d": {"electrons_per_atom": 10.0, "centre_eV": -7.47, "lower_mark_eV": -7.7, "upper_mark_eV": -7.3}}, "states_at_the_fermi_level_per_eV_per_atom": 0.51, "mean_states_per_eV_per_atom_in_ranges_from_the_fermi_level": {"−1.5 to 0 eV": 0.37, "−0.3 to 0 eV": 0.46, "0 to 0.3 eV": 0.62, "0 to 1.5 eV": 0.56}, "shares_at_the_fermi_level_percent": {"Ba 5d": 36, "Ag 4d": 2, "the rest": 62}, "states_at_the_fermi_level_per_eV_per_atom_of_its_element": {"Ba 5d": 0.92, "Ag 4d": 0.031, "Zn 3d": 0.005}}, "ground_state": {"method": "r²SCAN", "program": "our DFT code", "energy_above_hull_meV_per_atom": 85, "magnetic_order": "none"}, "notes_on_the_results": {"notes": ["Within 1.5 eV of the Fermi level the density of states, per eV and atom and averaged over about 0.1 eV, is highest (0.76) at +0.35 eV. It stays above half of that from −0.78 to +1.23 eV. Within 1.5 eV of the Fermi level it is lowest (0.21) at −1.30 eV.", "The rest of the states lies in shells that aren't named, such as most elements' outer s, or in no orbital, as between the atoms. At the Fermi level it is so large that the named shells are a poor description. Most metals' empty p shells aren't projected on, so their neighbours' counts and shares take in part of that weight."]}, "run_times": {"this_property": ["Our DFT code, r²SCAN single point with density of states, 2 runs (10 atoms, 192 k-points, 1,350-point k-mesh for the density of states): 26 to 34 s each on 16 vCPUs (AMD EPYC).", "Of these, the runs added for the analysis of the shells (methods run: r²SCAN) used 9.1 vCPU-minutes.", "Of these, the runs added for the analysis of the Fermi level (methods run: r²SCAN) used 6.9 vCPU-minutes.", "A calculation may also rest on runs that weren't added for it."]}}